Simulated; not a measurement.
{"formula": "CeMgInBr6", "space_group": "P-31c", "property": "refractive index and optical absorption", "method": {"name": "r²SCAN+U by independent particles, moved to HSE06's gap, without excitons, local fields, phonons or spin–orbit coupling", "program": "dft", "known_error": "We have no test on magnets, and in our tests on 54 other crystals with direct gaps over 1.2 eV, it missed the refractive index measured below the gap by 3% on average."}, "notes": ["In a magnet one shift for all transitions is crude, and those within an ion's own shell, which colour many such crystals, are missing. r²SCAN+U misplaces the f levels of Ce, so the transitions from or to them are unreliable.", "Spin–orbit coupling, which is left out, splits a partly filled f shell, and may change the gap and this spectrum markedly.", "The onsets share the error of HSE06's gap. We have no test on such magnets, and in our tests on 44 magnetic insulators of 3d metals HSE06 missed the measured gap by 0.7 eV on average.", "The remaining notes are on the crystal's structure and ground state.", "In our tests on UO₂, CeO₂ and CeF₃, the gap in r²SCAN+U was about 1 to 3 eV too narrow (against the measured gaps in Chen and Kaltsoyannis, J. Phys. Chem. C 126, 11426, 2022; Lukens et al., Chemical Science, 2023; and Itoh et al., Journal of Luminescence, 2009).", "r²SCAN+U can choose the wrong magnetic order, or give one to a crystal that really has none."], "caution": "The crystal's structure or ground state is in some doubt; see the notes after the results.", "values": {"refractive_index_at_long_wavelengths": 1.81, "electronic_permittivity": 3.26, "refractive_index_at_589_nm": 1.85, "refractive_index_at_589_nm_by_polarisation": {"across c": 1.85, "along c": 1.84}, "birefringence_at_long_wavelengths": 0.014, "birefringence_at_589_nm": 0.014, "abbe_number": 29, "onset_of_direct_absorption_at_1_per_μm_eV": 4.23, "onset_above_band_gap_eV": 0.39, "onset_of_direct_absorption_at_10_per_μm_eV": 5.58, "direct_absorption_at_589_nm_per_μm": 0, "efficiency_of_an_ideal_solar_cell_0.5_μm_thick_by_direct_absorption_percent": 0.0}, "structure": {"cell": {"a": 7.287, "c": 14.1}, "sites": [["Ce", "2c", "1/3", "2/3", 0.25], ["Mg", "2d", "2/3", "1/3", 0.25], ["In", "2b", 0, 0, 0], ["Br", "12i", 0.024, 0.3787, 0.6371]], "relaxed_in": "r²SCAN+U (U = 1 eV on Ce)", "starting_structure": "a calculated one from the Alexandria database"}, "ground_state": {"method": "r²SCAN+U", "program": "dft", "energy_above_hull_meV_per_atom": 42, "magnetic_order": "ferromagnetic", "kind_of_order_is_decided_in_this_method": false}, "notes_on_the_results": {"notes": ["Every transition is moved up by 1.71 eV, which makes the least direct gap 3.84 eV, as in HSE06. That is also its band gap.", "The transition across r²SCAN+U's least direct gap, at M, is forbidden or nearly so: its Kane energy 2|p|²/m is under 0.01 eV. The first transition at that point whose mean Kane energy is 1 eV or more lies 1.86 eV higher.", "Direct absorption that is under 1 per μm, but can still matter in a thick piece, begins at the least direct gap of 3.84 eV.", "The polarisations' onsets lie close together: their spread, from where one reaches 1 per μm to where all do, is 0.02 eV.", "Up to 11 eV, the mean ε₂, smoothed by 0.1 eV, has peaks of 0.15 at 4.4 eV, 3.2 at 5.9 eV, 4.6 at 7.1 eV and 3.6 at 9.6 eV.", "The remaining notes are on the crystal's structure and ground state.", "The magnetic order is undecided, since the lowest states are too close to rank with confidence. The spins lie 7.3 Å or more apart and hardly couple, so they would be paramagnetic at all but the lowest temperatures."]}, "run_times": {"this_property": ["HSE06 single point with band energies (18 atoms, 12 k-points, bands at 2 k-points, spin-polarised): 4.2 min on 16 vCPUs (Intel Xeon).", "r²SCAN+U single point with independent-particle optics, 2 runs (18 atoms, 75 k-points, spin-polarised): 48 s (1 k-point for the optics, 61 empty bands) and 12 min (134 empty bands, k·p interpolation between the k-points) on 16 vCPUs (Intel Xeon).", "Together these used 4.5 vCPU-hours."]}}